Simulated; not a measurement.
{"title": "Be dissolved in Pd₂Si", "series": ["Be in silicides, between the sites", "Be in silicides, on a metal's site", "Be in silicides, on a non-metal's site", "Guests in Pd₂Si, between the sites", "Guests in Pd₂Si, on the Pd site", "Guests in Pd₂Si, on the Si site"], "method": "Plane-wave PAW DFT in our DFT code, in a neutral periodic cell of the ideal crystal, of fixed size, at 0 K, with no zero-point energy or spin–orbit coupling. The learned potential PET-OMat-S 1.0 proposed starting structures, and gives none of the values. r²SCAN relaxed them with quicker settings: a 2×2×2 k-mesh, a smearing of 0.2 eV, coarser grids, larger cores for a host's late metals, and plane waves that fade out around 390 eV. r²SCAN's energies are single points at those structures, on a 6×6×5 mesh (interpolated from a coarser one) with that cutoff at 390 eV and a search for lower electronic and magnetic states, and are extrapolated from a smearing of 0.1 eV to none. PBEsol, RPBE and optB86b-vdW gave single points on the coarse mesh, with spin only where r²SCAN has moments and with those structures stretched to each one's own lattice, and take r²SCAN's correction for the mesh.", "definitions": "A solution energy is that of putting one guest atom in the crystal, and is positive where that costs energy. The guest comes from hexagonal close-packed Be. A removed host atom goes to a reservoir at either of two limits. Each is where the host meets that pure element (face-centred cubic Pd; diamond-cubic Si) or, if that comes first, where the other element's vacancies cost nothing. Each method has its own limits, which are named as in r²SCAN. These are outer bounds, which ignore antisites, the host's other compounds and any that the guest would form. A relaxation volume is by how much the defect would swell the crystal at a fixed shape (which the bulk modulus also assumes), from the cell's pressure. The strain energy is roughly what that swelling would take off the solution energy, and hasn't been taken off. A route's highest saddle includes the making of any vacancy, and so is its activation energy in equilibrium, along its easiest direction. Routes and sites that aren't listed aren't compared, and may be lower.", "known_errors": "These solution energies haven't been checked against measurements. Interstitials' barriers in compounds haven't been checked against measurements. In compounds, activation energies were on average 51% off the measured ones, and 9 of 10 were too high. That misses our mark for the values. In tests, a final mesh 1.6 times as dense moved 9 solution energies by 0.03 eV on average (0.9% of their size, and 0.06 eV at most). Cells of twice the size moved 15 solution energies by 0.05 eV on average (1.4% of their size, and 0.19 eV at most). VASP in our DFT code's place moved 9 solution energies by 0.01 eV on average (0.3% of their size, and 0.03 eV at most).", "doubts": ["Some of these results are doubtful; see the notes after them."], "host": {"name": "Pd₂Si", "structure": "Fe₂P type", "space_group": "P-62m (189)", "r²SCAN lattice constants, Å": [6.468, 6.468, 3.505], "r²SCAN bulk modulus, GPa": 194, "supercell": "108 sites, at least 11.2 Å from their images", "formation energy, eV per atom": {"r²SCAN": -0.69, "PBEsol": -0.76, "RPBE": -0.66, "optB86b-vdW": -0.67}, "r²SCAN mean Bader charges, e": {"Pd": -0.39, "Si": 0.78}, "r²SCAN chemical potentials, in eV from the pure elements'": {"Pd-rich": {"Pd": 0.0, "Si": -2.08}, "Si-rich": {"Pd": -1.04, "Si": 0.0}}}, "sites": {"on the Pd site": {"solution energy, eV": {"against pure Pd": {"r²SCAN": 1.11, "PBEsol": 1.13, "RPBE": 1.0, "optB86b-vdW": 1.11}, "Pd-rich": {"r²SCAN": 1.11, "PBEsol": 1.13, "RPBE": 1.0, "optB86b-vdW": 1.11}, "Si-rich": {"r²SCAN": 0.08, "PBEsol": -0.02, "RPBE": 0.01, "optB86b-vdW": 0.1}}, "agreement": "r²SCAN, PBEsol, RPBE and optB86b-vdW put its value against pure Pd from 1.00 to 1.13 eV, a spread of 12% of r²SCAN's value.", "in r²SCAN": {"guest's nearest atoms' distances, Å": {"Si": [2.47, 2.47, 2.49, 2.49], "Pd": [2.57, 2.57, 2.57, 2.57, 2.58, 2.58, 2.97, 2.97]}, "guest's Bader charge, e": 1.53, "guest's Bader volume, Å³": 2.6, "guest's moment, μB": 0.0, "relaxation volume, Å³": -2.1, "those distances in the perfect crystal, Å": {"Si": [2.41, 2.41, 2.45, 2.45], "Pd": [2.82, 2.82, 2.85, 2.85, 2.85, 2.85, 2.96, 2.96]}, "guest's distance from the site, Å": 0.06, "largest move of a host atom, Å": 0.34, "strain energy of the fixed cell, eV": 0.0, "atoms around the guest (x y z from it, Å)": "Si -1.56 -1.92 0.00; Si -1.55 1.93 0.00; Si 1.76 0.00 -1.76; Si 1.76 0.01 1.76; Pd 0.29 -1.98 1.61; Pd 0.29 -1.98 -1.61; Pd 0.29 1.98 1.61; Pd 0.29 1.98 -1.61; Pd -2.03 0.00 -1.59; Pd -2.03 0.00 1.59; Pd 2.57 -1.48 0.00; Pd 2.57 1.49 0.00", "each Wyckoff site's energy over the lowest, with the quicker settings, eV": [["3f", 0.0], ["3g", 0.15]]}}, "on the Si site": {"solution energy, eV": {"against pure Si": {"r²SCAN": 0.73, "PBEsol": 0.95, "RPBE": 0.65, "optB86b-vdW": 0.72}, "Pd-rich": {"r²SCAN": -1.34, "PBEsol": -1.34, "RPBE": -1.34, "optB86b-vdW": -1.3}, "Si-rich": {"r²SCAN": 0.73, "PBEsol": 0.95, "RPBE": 0.65, "optB86b-vdW": 0.72}}, "agreement": "r²SCAN, PBEsol, RPBE and optB86b-vdW put its value against pure Si from 0.65 to 0.95 eV, a spread of 41% of r²SCAN's value.", "in r²SCAN": {"guest's nearest atoms' distances, Å": {"Pd": [2.38, 2.38, 2.38, 2.66, 2.66, 2.66, 2.66, 2.66, 2.67]}, "guest's Bader charge, e": 1.44, "guest's Bader volume, Å³": 3.3, "guest's moment, μB": 0.0, "relaxation volume, Å³": -3.5, "those distances in the perfect crystal, Å": {"Pd": [2.41, 2.41, 2.41, 2.65, 2.65, 2.65, 2.65, 2.65, 2.65]}, "guest's distance from the site, Å": 0.0, "largest move of a host atom, Å": 0.12, "strain energy of the fixed cell, eV": 0.0, "atoms around the guest (x y z from it, Å)": "Pd 0.83 2.24 0.00; Pd -2.35 -0.40 0.00; Pd 1.52 -1.84 0.00; Pd -0.68 -1.88 1.75; Pd -0.68 -1.89 -1.74; Pd -1.29 1.54 -1.75; Pd 1.98 0.36 -1.75; Pd -1.30 1.54 1.75; Pd 1.98 0.36 1.75; Si 0.00 0.00 -3.39; Si 0.00 0.00 3.39", "each Wyckoff site's energy over the lowest, with the quicker settings, eV": [["2c", 0.0], ["1b", 0.0]]}}, "added, as an interstitial": {"solution energy, eV": {"r²SCAN": -0.12, "PBEsol": -0.09, "RPBE": -0.16, "optB86b-vdW": -0.1}, "agreement": "r²SCAN, PBEsol, RPBE and optB86b-vdW put it from -0.16 to -0.09 eV, a spread of 58% of r²SCAN's value.", "in r²SCAN": {"form": "The guest lies off the sites, 1.24 Å from the nearest. Empty or shared site: Si (1.2 Å from the guest). An atom of Si (2.4 Å from the guest) lies off the sites, 2.36 Å from an atom of Pd.", "guest's nearest atoms' distances, Å": {"Pd": [2.3, 2.3, 2.3, 2.53, 2.53, 2.53], "Si": [2.43, 2.47]}, "guest's Bader charge, e": 1.49, "guest's Bader volume, Å³": 2.6, "guest's moment, μB": 0.0, "relaxation volume, Å³": 9.0, "atoms around the guest (x y z from it, Å)": "Pd -0.70 2.12 0.55; Pd 2.19 -0.45 0.55; Pd -1.48 -1.67 0.55; Si 0.00 0.00 -2.43; Si 0.00 0.00 2.47; Pd -2.16 0.39 -1.24; Pd 1.42 1.68 -1.24; Pd 0.75 -2.07 -1.24; Pd -2.33 0.40 2.25; Pd 0.82 -2.22 2.25; Pd 1.52 1.82 2.25", "strain energy of the fixed cell, eV": 0.03}}}, "compared": {"Pd-rich": {"lowest of these sites": {"r²SCAN": "Si site", "PBEsol": "Si site", "RPBE": "Si site", "optB86b-vdW": "Si site"}, "each route's highest saddle over the guest on its lowest site, eV": {"as an interstitial": {"r²SCAN": 2.89, "PBEsol": 3.02, "RPBE": 2.71, "optB86b-vdW": 2.87}, "by Pd vacancies": {"r²SCAN": 4.9, "PBEsol": 5.1, "RPBE": 4.54, "optB86b-vdW": 4.86}}, "lowest of these routes": {"r²SCAN": "as an interstitial", "PBEsol": "as an interstitial", "RPBE": "as an interstitial", "optB86b-vdW": "as an interstitial"}}, "Si-rich": {"lowest of these sites": {"r²SCAN": "interstitial", "PBEsol": "interstitial", "RPBE": "interstitial", "optB86b-vdW": "interstitial"}, "each route's highest saddle over the guest on its lowest site, eV": {"as an interstitial": {"r²SCAN": 1.67, "PBEsol": 1.77, "RPBE": 1.54, "optB86b-vdW": 1.67}, "by Pd vacancies": {"r²SCAN": 1.6, "PBEsol": 1.56, "RPBE": 1.38, "optB86b-vdW": 1.64}}, "lowest of these routes": {"r²SCAN": "by Pd vacancies", "PBEsol": "by Pd vacancies", "RPBE": "by Pd vacancies", "optB86b-vdW": "by Pd vacancies"}}}, "notes_on_the_results": {"doubts": ["The route by Pd vacancies has doubts, which its own record lists."]}, "run_times": ["r²SCAN relaxation of the perfect supercell, in our DFT code (108 atoms): 83 s on 16 vCPUs (AMD EPYC).", "r²SCAN single points at the full cutoff, on the fine mesh with a search for lower electronic states, and on the coarse mesh, in our DFT code, 6 runs (108 to 109 atoms): 26 to 41 s each on one H100.", "single points in PBEsol, RPBE, optB86b-vdW, in our DFT code, 4 runs (108 to 109 atoms): 10 to 18 s each on one H100.", "relaxations of a reference crystal or molecule in each functional, in our DFT code, 8 runs (1 to 9 atoms): 5 to 43 s each on 8 vCPUs (AMD EPYC, Intel Xeon).", "a search for single sites' forms with the learned potential PET-OMat-S 1.0, which only proposes structures, 2 runs (108 atoms): 83 to 146 s each on 4 vCPUs (AMD EPYC, Intel Xeon).", "r²SCAN relaxations of one site, in our DFT code, 2 runs (108 atoms): 176 to 227 s each on 8 vCPUs (AMD EPYC 9755).", "a search for forms and paths with the learned potential PET-OMat-S 1.0, which only proposes structures (109 atoms): 1,314 s on 8 vCPUs (AMD EPYC).", "a stretch of the search for the lowest path, which is many r²SCAN relaxations and elastic bands, in our DFT code (109 atoms): 147 s on one H100."]}